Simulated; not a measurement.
{"formula": "Mg3Rh5Si6", "space_group": "Pmmn", "property": "orbital make-up of the electronic states", "method": {"name": "r²SCAN, with Löwdin's projections of the states", "program": "our DFT code", "known_error": "In our tests on 61 crystals, our DFT code and VASP agreed within 0.05 eV on a centre and 1 point on a share nine times in ten, but another choice of orbitals often changes a share by 10 to 60% of itself, and typically moves a centre by 0.1 eV, or by 0.3 for an early metal's d and 0.7 for a metal's p."}, "notes": ["Our DFT code projects the states on free atoms' orbitals, made orthogonal by Löwdin's method, and our own script averages over energy, so counts and shares are approximate.", "A shell's centre is the mean energy of the middle 80% of its filled states, over all its element's atoms, and its marks are the means around their 10% and 90% points. Its count includes its share of the bonds, so a formally empty shell has one too.", "Energies are from the Fermi level, and states are counted down to −12 eV, or −17 for Si 3p. A shell may have gaps between its marks, so its centre is a mean and needn't be a level. Weight in a distant band can pull a mark far out, and the centre too.", "Densities of states are of both spins, and are converged to about 5%, except beside narrow peaks and in dips. Those at the Fermi level are averaged over about 0.1 eV, so beside a steep edge they take in its tail.", "The rest of the states lies in shells that aren't named, such as most elements' outer s, or in no orbital, as between the atoms. Most metals' empty p shells aren't projected on, so their neighbours' counts and shares take in part of that weight."], "caution": "The crystal's structure or ground state is in some doubt; see the notes after the results.", "values": {"filled_shells": {"Rh 4d": {"electrons_per_atom": 8.5, "centre_eV": -3.48, "lower_mark_eV": -5.9, "upper_mark_eV": -1.6}, "Si 3p": {"electrons_per_atom": 2.9, "centre_eV": -4.35, "lower_mark_eV": -8.1, "upper_mark_eV": -0.9}}, "states_at_the_fermi_level_per_eV_per_atom": 0.23, "mean_states_per_eV_per_atom_in_ranges_from_the_fermi_level": {"−1.5 to 0 eV": 0.38, "−0.3 to 0 eV": 0.26, "0 to 0.3 eV": 0.26, "0 to 1.5 eV": 0.31}, "shares_at_the_fermi_level_percent": {"Rh 4d": 42, "Si 3p": 37, "the rest": 21}, "states_at_the_fermi_level_per_eV_per_atom_of_its_element": {"Rh 4d": 0.27, "Si 3p": 0.2}}, "structure": {"origin_choice": 2, "cell": {"a": 3.78, "b": 11.859, "c": 9.322}, "sites": [["Mg", "2a", 0.25, 0.25, 0.1941], ["Mg", "4e", 0.25, 0.5534, 0.2567], ["Rh", "2a", 0.25, 0.25, 0.6633], ["Rh", "4e", 0.25, 0.133, 0.9302], ["Rh", "4e", 0.25, 0.5932, 0.6534], ["Si", "2b", 0.25, 0.75, 0.1177], ["Si", "2b", 0.25, 0.75, 0.4938], ["Si", "4e", 0.25, 0.0859, 0.5058], ["Si", "4e", 0.25, 0.5672, 0.9265]], "relaxed_in": "r²SCAN", "starting_structure": "a calculated one from the Alexandria database"}, "ground_state": {"method": "r²SCAN", "program": "our DFT code", "energy_above_hull_meV_per_atom": 92, "magnetic_order": "none"}, "notes_on_the_results": {"notes": ["Within 1.5 eV of the Fermi level the density of states, per eV and atom and averaged over about 0.1 eV, is highest (0.47) at −0.85 eV. Within 1.5 eV of the Fermi level it is lowest (0.22) at the upper end of that range.", "The remaining notes are on the crystal's structure and ground state.", "Started from a learned potential's guess instead, DFT relaxes the crystal into another form, with space group Pmmn and 14.50 Å³ per atom, which is 6 meV per atom lower, and which the energy above the hull doesn't count."]}, "run_times": {"this_property": ["Our DFT code, r²SCAN single point with density of states (28 atoms, 108 k-points, 714-point k-mesh for the density of states): 2.0 min on 16 vCPUs (Intel Xeon)."]}}